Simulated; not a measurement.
{"formula": "Zr4Ni3Rh", "space_group": "Pmm2", "property": "Bader charges", "method": {"name": "r²SCAN, with Bader's analysis of the density", "program": "our DFT code", "known_error": "In our tests on over 100 crystals, our DFT code's and VASP's mean charges of an element differed by 0.01 e in the median, and by about 0.3 e at most, in perchlorates, where our DFT code's match a calculation with all the electrons."}, "notes": ["Sites are numbered by element in the order of the structure's list, and are given only where an element's atoms differ by 0.05 e or more.", "A Bader charge is not an oxidation state: in a salt it's usually smaller, and in an alloy it also counts how the atoms share the space.", "Our own script averages the atoms' charges, and gives any maximum of the density on a bond between two like atoms of a non-metal or metalloid to those atoms.", "Electrons between the atoms, as in an electride, count as an atom's unless the density has a maximum there."], "values": {"mean_charges_e": {"Zr": 1.49, "Ni": -1.4, "Rh": -1.74}, "charges_of_unlike_sites_e": {"Zr1": 1.52, "Zr2": 1.49, "Zr3": 1.46, "Zr4": 1.48, "Ni1": -1.43, "Ni2": -1.45, "Ni3": -1.34}, "mean_basin_volumes_Å3": {"Zr": 14.5, "Ni": 18.6, "Rh": 22.3}}, "structure": {"cell": {"a": 3.305, "b": 4.094, "c": 10.041}, "sites": [["Zr", "1a", 0, 0, 0], ["Zr", "1b", 0, 0.5, 0.285], ["Zr", "1c", 0.5, 0, 0.503], ["Zr", "1d", 0.5, 0.5, 0.7767], ["Ni", "1a", 0, 0, 0.7217], ["Ni", "1b", 0, 0.5, 0.5585], ["Ni", "1c", 0.5, 0, 0.2344], ["Rh", "1d", 0.5, 0.5, 0.0536]], "relaxed_in": "r²SCAN", "starting_structure": "a calculated one from the Alexandria database"}, "ground_state": {"method": "r²SCAN", "program": "our DFT code", "energy_above_hull_meV_per_atom": 11, "magnetic_order": "none"}, "run_times": {"this_property": ["Our DFT code, r²SCAN single point with Bader charges (8 atoms, 640 k-points): 66 s on 4 vCPUs (AMD EPYC)."]}}